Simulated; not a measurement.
{"formula": "As2Te2O9", "space_group": "Cc", "property": "electronic permittivity and Born charges", "method": {"name": "HSE06 perturbation theory, with the ions held, on the structure from r²SCAN", "program": "dft", "known_error": "In our tests of HSE06 on 19 crystals without moments, the electronic permittivity was typically 2% from the measured one, and at worst 35% too low."}, "notes": ["The indices and the reflectance, at normal incidence, hold well below the gap and above the vibrations, and the polarisability is by Clausius and Mossotti's relation. A single permittivity is a mean over directions, and the single index and the reflectance follow from the mean electronic permittivity. The principal indices are listed lowest first, and the birefringence is their spread.", "Tensors have x along a and y in the plane of a and b, and a Born tensor is that of the atom at its site's listed position, with a row for each direction of the field. An element's sites are numbered in the structure's order.", "The structure's stability wasn't tested in HSE06.", "The values leave out spin–orbit coupling.", "The remaining notes are on the crystal's structure and ground state.", "The gap in r²SCAN is typically 20 to 30% too narrow, by our tests."], "caution": "Some of these results are doubtful; see the notes after them.", "values": {"electronic_permittivity": 3.79, "refractive_index": 1.95, "principal_refractive_indices": [1.882, 1.932, 2.027], "birefringence": 0.145, "reflectance_below_the_gap": 0.103, "electronic_polarisability_Å3_per_formula_unit": 21.6, "electronic_permittivity_tensor": [[4.07, 0, -0.14], [0, 3.73, 0], [-0.14, 0, 3.58]], "born_charges_e": [{"site": "As1", "mean": 4.25, "tensor": [[4.45, -0.88, 0.52], [0.41, 4.58, 1.45], [-0.13, -0.98, 3.72]]}, {"site": "As2", "mean": 4.0, "tensor": [[4.73, -0.6, -1.41], [-0.42, 3.51, -0.49], [-0.28, 0.99, 3.75]]}, {"site": "Te1", "mean": 5.26, "tensor": [[6.79, 0.65, 0.37], [-0.34, 5.5, -1.09], [-0.03, -0.21, 3.49]]}, {"site": "Te2", "mean": 5.46, "tensor": [[5.04, 0.72, -0.76], [1.22, 4.86, 0.47], [-0.69, 0.89, 6.49]]}, {"site": "O1", "mean": -2.05, "tensor": [[-2.25, -0.11, 1.83], [-0.13, -0.93, 0.53], [1.29, 0.23, -2.96]]}, {"site": "O2", "mean": -2.16, "tensor": [[-1.3, 0.59, -0.64], [0.48, -2.86, 1.12], [-0.57, 1.48, -2.31]]}, {"site": "O3", "mean": -2.13, "tensor": [[-2.61, 0.59, 1.29], [0.66, -1.8, -0.51], [1.33, -0.83, -1.99]]}, {"site": "O4", "mean": -2.12, "tensor": [[-1.18, -0.41, -0.71], [-0.44, -2.2, -1.38], [-0.51, -1.28, -2.97]]}, {"site": "O5", "mean": -2.06, "tensor": [[-3.03, 1.38, -0.72], [1.54, -2.01, 0.21], [-0.18, 0.13, -1.14]]}, {"site": "O6", "mean": -2.14, "tensor": [[-3.06, 1.25, 0.49], [1.6, -2.07, -0.35], [0.18, -0.25, -1.28]]}, {"site": "O7", "mean": -2.09, "tensor": [[-2.99, 1.44, 0.11], [0.99, -2.06, -0.13], [0.17, -0.53, -1.22]]}, {"site": "O8", "mean": -2.27, "tensor": [[-3.34, 1.53, 0.12], [1.14, -2.21, 0.11], [-0.2, 0.38, -1.26]]}, {"site": "O9", "mean": -1.95, "tensor": [[-1.23, 0.48, -0.5], [0.34, -2.3, 1.28], [-0.37, 1.24, -2.31]]}]}, "structure": {"cell": {"a": 5.562, "b": 14.016, "c": 9.927, "beta": 104.42}, "sites": [["As", "4a", 0, 0.0935, 0], ["As", "4a", 0.0626, 0.1878, 0.586], ["Te", "4a", 0.0276, 0.4645, 0.0559], ["Te", "4a", 0.2635, 0.2079, 0.2923], ["O", "4a", 0.0128, 0.1951, 0.4107], ["O", "4a", 0.0156, 0.2067, 0.9474], ["O", "4a", 0.0345, 0.294, 0.6602], ["O", "4a", 0.0881, 0.0924, 0.1769], ["O", "4a", 0.1932, 0.02, 0.9412], ["O", "4a", 0.2073, 0.4481, 0.4397], ["O", "4a", 0.3555, 0.1456, 0.6459], ["O", "4a", 0.3607, 0.3893, 0.1312], ["O", "4a", 0.483, 0.1121, 0.391]], "relaxed_in": "r²SCAN", "starting_structure": "a guess, made by putting other elements into another crystal's structure, and relaxing or resizing it with learned potentials"}, "ground_state": {"method": "r²SCAN", "program": "dft", "energy_above_hull_meV_per_atom": 9, "magnetic_order": "none"}, "notes_on_the_results": {"notes": ["Those differ slightly, which adds to the error of any difference between the runs, and can by itself fail a check.", "The field's k-mesh was a little too coarse. So HSE06's response is corrected by two thirds of the change that r²SCAN shows from that mesh to a converged one, since HSE06's electronic permittivity changed by about that share in our tests. Uncorrected, the mean electronic permittivity is 3.76."]}, "run_times": {"this_property": ["HSE06 single point (26 atoms, 10 k-points): 46 s on 16 vCPUs (Intel Xeon).", "HSE06 DFPT permittivity and Born charges with their ground state (26 atoms, 10 k-points): 15 min on 16 vCPUs (Intel Xeon).", "r²SCAN DFPT permittivity and Born charges with their ground state (26 atoms, 10 k-points): 2.6 min on 16 vCPUs (Intel Xeon).", "r²SCAN DFPT permittivity and Born charges with their ground state (26 atoms, 30 k-points, further k-points of its own for the field's response): 48 s on 16 vCPUs (Intel Xeon).", "Together these used 5.1 vCPU-hours."]}}